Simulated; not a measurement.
{"formula": "ZrIrSb", "space_group": "F-43m", "property": "lattice thermal conductivity", "of": {"temperature_K": 300}, "method": {"name": "the phonons' Boltzmann equation with three-phonon, four-phonon and isotope scattering, and wave-like tunnelling between branches, on forces from r²SCAN", "program": "The DFT code, phono3py 4.13 and FourPhonon 1.3, with our own scripts for the force constants", "known_error": "In our test of r²SCAN near 300 K on 44 crystals that are bonded in three dimensions, it lay typically 13% above single crystals' measured values and 50% above polycrystals', and one in ten was off by a factor of 2."}, "notes": ["The conductivity is a mean over directions, for the perfect lattice as it is at 0 K, whether or not that survives to this temperature.", "The force constants were fitted to the forces in 78 randomly displaced supercells, with Born charges found by perturbation theory with r²SCAN.", "The strongest bonds set the cubic forces' share, which says little of a loosely held atom.", "The carriers' medians are weighted by the heat that each mode carries, and that of the free path needn't be the product of the other two. These medians follow whichever modes still carry the heat, so more scattering can raise them.", "Branches are counted from the lowest at each wavevector.", "The phonons' mesh has 4,913 wavevectors, and a listed mode's share of the heat is that of all its equivalent wavevectors together. The modes nearest Γ also stand for the longer waves that the mesh misses, so their shares, and those of the lowest frequencies, depend on the mesh.", "The grains' walls are taken to scatter every phonon.", "The crystal is taken as perfectly ordered, and any mixing of its elements on one kind of site, as in a solid solution, would usually lower the conductivity, and greatly if their masses differ widely.", "Wavevectors q are in the reciprocal axes of the conventional cell.", "The values leave out spin–orbit coupling.", "The remaining notes are on the crystal's structure and ground state.", "The gap in r²SCAN is typically 20 to 30% too narrow, by our tests.", "With spin–orbit coupling a gap in r²SCAN is usually too narrow, so it needn't be nearer the real one than the gap without."], "structure": {"cell": {"a": 6.33}, "sites": [["Zr", "4a", 0, 0, 0], ["Ir", "4c", 0.25, 0.25, 0.25], ["Sb", "4b", 0.5, 0.5, 0.5]], "relaxed_in": "r²SCAN", "starting_structure": "a calculated one, made by putting other elements into a structure from the Materials Project or the Crystallography Open Database and relaxing it with the learned potential PET-OMat"}, "values": {"conductivity_W_per_m_K": 20, "isotopically_pure_conductivity_W_per_m_K": 20, "conductivity_in_100_nm_grains_W_per_m_K": 11, "frequency_below_which_heat_is_carried_in_100_nm_grains_cm-1": {"50%": 96, "90%": 160}, "percent_of_heat_by_the_lowest_three_branches_in_100_nm_grains": 76, "lattice_thermal_diffusivity_mm2_per_s": 10, "isochoric_heat_capacity_MJ_per_m3_K": 1.86, "heat_carriers": {"median_free_path_nm": 49, "median_speed_km_per_s": 2.4, "median_lifetime_ps": 21, "percent_of_heat_capacity_that_carries_half_the_heat": 4.4}, "frequency_below_which_heat_is_carried_cm-1": {"50%": 79, "90%": 152}, "percent_of_heat_by_frequency_cm-1": {"0 to 20": 6, "20 to 40": 14, "40 to 60": 16, "60 to 80": 14, "80 to 100": 17, "100 to 120": 10, "120 to 140": 7, "140 to 160": 8, "160 to 180": 4, "over 180": 2}, "percent_of_heat_by_branch": {"1": 26, "2": 26, "3": 31, "4": 7, "5": 4, "6": 3, "7 to 9": 2}, "modes_that_carry_the_most_heat": [{"branch": 3, "at": "q = (1/17, 1/17, 1/17)", "equivalent_wavevectors": 8, "frequency_cm-1": 27, "speed_km_per_s": 5.0, "lifetime_ps": 150, "percent_of_heat": 3.6}, {"branch": 3, "at": "q = (3/17, 1/17, 1/17)", "equivalent_wavevectors": 24, "frequency_cm-1": 50, "speed_km_per_s": 4.7, "lifetime_ps": 67, "percent_of_heat": 3.1}, {"branch": 1, "at": "q = (1/17, 1/17, 1/17)", "equivalent_wavevectors": 8, "frequency_cm-1": 14, "speed_km_per_s": 2.6, "lifetime_ps": 340, "percent_of_heat": 2.3}, {"branch": 2, "at": "q = (1/17, 1/17, 1/17)", "equivalent_wavevectors": 8, "frequency_cm-1": 14, "speed_km_per_s": 2.6, "lifetime_ps": 340, "percent_of_heat": 2.3}, {"branch": 3, "at": "q = (2/17, 0, 0)", "equivalent_wavevectors": 6, "frequency_cm-1": 30, "speed_km_per_s": 4.8, "lifetime_ps": 130, "percent_of_heat": 2.2}, {"branch": 3, "at": "q = (2/17, 2/17, 0)", "equivalent_wavevectors": 12, "frequency_cm-1": 43, "speed_km_per_s": 4.8, "lifetime_ps": 70, "percent_of_heat": 1.8}, {"branch": 3, "at": "q = (5/17, 3/17, 1/17)", "equivalent_wavevectors": 48, "frequency_cm-1": 85, "speed_km_per_s": 4.0, "lifetime_ps": 21, "percent_of_heat": 1.2}, {"branch": 1, "at": "q = (3/17, 1/17, 1/17)", "equivalent_wavevectors": 24, "frequency_cm-1": 27, "speed_km_per_s": 2.6, "lifetime_ps": 80, "percent_of_heat": 1.2}], "heat_capacity_weighted_anharmonic_linewidth_percent_of_frequency": 0.31, "cubic_forces_at_classical_thermal_displacements_percent_of_harmonic": 12, "four_phonon_percent_of_heat_carrying_phonons_scattering": 6, "tunnelling_percent_of_conductivity": 0}, "measured": ["Measured: thermal conductivity 9.5 W/(m K) (polycrystal, 97% dense, 300 K, laser flash)."], "ground_state": {"method": "r²SCAN", "program": "dft", "energy_above_hull_meV_per_atom": 0, "magnetic_order": "none"}, "notes_on_the_results": {"notes": ["The conductivity would be 8% higher without four-phonon scattering, and 1% lower in the relaxation-time approximation.", "Our own correction for the longest sound waves, which phono3py's mesh samples poorly, gives 6% of the conductivity.", "By the fitted force constants, the lowest optical mode at Γ is 169 cm⁻¹, with 58% of its kinetic energy on Sb and 41% on Ir; and the lowest mode of the waves that double the cell, at L, is 91 cm⁻¹, moving the atoms mostly across the wavevector, with 72% of its kinetic energy on Ir and 18% on Sb. A mode can be low because its atoms are heavy, so these shares needn't show which atom is held most loosely.", "A separate calculation of its harmonic spectrum, by frozen waves, found no imaginary mode at its own wavevectors."]}, "run_times": {"this_property": ["Drawing of randomly displaced supercells: 1 s on 4 vCPUs (Intel Xeon).", "r²SCAN single point, 72 runs: from 15 s (18 atoms, 18 k-points) to 37 s (30 atoms, 12 k-points) on 4 vCPUs (AMD EPYC), summing to 29 min.", "r²SCAN single point, 10 runs: from 10 s (24 atoms, 24 k-points) to 20 s (30 atoms, 3×3×3 k-mesh) on 16 vCPUs (AMD EPYC), summing to 2.5 min.", "r²SCAN DFPT permittivity and Born charges with their ground state (3 atoms, 6×6×6 k-mesh, further k-points of its own for the field's response): 14 s on 4 vCPUs (AMD EPYC).", "phono3py and FourPhonon, phonon Boltzmann transport with three-phonon scattering and randomly sampled four-phonon processes, after a fit of force constants to given forces (3 atoms, 4,913 three-phonon q-points): 78 s on 16 vCPUs (AMD EPYC).", "Together these used 3.0 vCPU-hours."]}}